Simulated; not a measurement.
{"formula": "TaW", "space_group": "Cm", "property": "orbital make-up of the electronic states", "method": {"name": "r²SCAN, with Löwdin's projections of the states", "program": "our DFT code", "known_error": "In our tests on 61 crystals, our DFT code and VASP agreed within 0.05 eV on a centre and 1 point on a share nine times in ten, but another choice of orbitals often changes a share by 10 to 60% of itself, and typically moves a centre by 0.1 eV, or by 0.3 for an early metal's d and 0.7 for a metal's p."}, "notes": ["Our DFT code projects the states on free atoms' orbitals, made orthogonal by Löwdin's method, and our own script averages over energy, so counts and shares are approximate.", "A shell's centre is the mean energy of the middle 80% of its filled states, over all its element's atoms, and its marks are the means around their 10% and 90% points. Its count includes its share of the bonds, so a formally empty shell has one too.", "Energies are from the Fermi level, and states are counted down to −17 eV. A shell may have gaps between its marks, so its centre is a mean and needn't be a level. Weight in a distant band can pull a mark far out, and the centre too.", "Densities of states are of both spins, and are converged to about 5%, except beside narrow peaks and in dips. Those at the Fermi level are averaged over about 0.1 eV, so beside a steep edge they take in its tail.", "The rest of the states lies in shells that aren't named, such as most elements' outer s, or in no orbital, as between the atoms. Most metals' empty p shells aren't projected on, so their neighbours' counts and shares take in part of that weight.", "These states are calculated without spin–orbit coupling, which would split Ta 5d and W 5d."], "structure": {"cell": {"a": 10.266, "b": 3.217, "c": 6.451, "beta": 108.47}, "sites": [["Ta", "2a", 0, 0, 0], ["Ta", "2a", 0.0006, 0, 0.4938], ["Ta", "2a", 0.3249, 0, 0.659], ["W", "2a", 0.3265, 0, 0.1595], ["W", "2a", 0.6661, 0, 0.8334], ["W", "2a", 0.6676, 0, 0.3266]], "relaxed_in": "r²SCAN", "starting_structure": "a calculated one from the Alexandria database"}, "values": {"filled_shells": {"Ta 5d": {"electrons_per_atom": 4.0, "centre_eV": -2.07, "lower_mark_eV": -4.3, "upper_mark_eV": -0.5}, "W 5d": {"electrons_per_atom": 5.0, "centre_eV": -2.21, "lower_mark_eV": -4.3, "upper_mark_eV": -0.6}}, "states_at_the_fermi_level_per_eV_per_atom": 0.69, "mean_states_per_eV_per_atom_in_ranges_from_the_fermi_level": {"−1.5 to 0 eV": 1.22, "−0.3 to 0 eV": 0.85, "0 to 0.3 eV": 0.56, "0 to 1.5 eV": 0.38}, "shares_at_the_fermi_level_percent": {"Ta 5d": 43, "W 5d": 40, "the rest": 17}, "states_at_the_fermi_level_per_eV_per_atom_of_its_element": {"Ta 5d": 0.6, "W 5d": 0.55}}, "ground_state": {"method": "r²SCAN", "program": "our DFT code", "energy_above_hull_meV_per_atom": 13, "magnetic_order": "none"}, "notes_on_the_results": {"notes": ["Within 1.5 eV of the Fermi level the density of states, per eV and atom and averaged over about 0.1 eV, is highest (1.51) at −0.85 eV. It stays above half of that from −2.48 to −0.08 eV. Within 1.5 eV of the Fermi level it is lowest (0.28) at +0.75 eV.", "The remaining notes are on the crystal's structure and ground state.", "The crystal lies 13 meV per atom above another structure of this formula, one from OQMD in space group Imma."]}, "run_times": {"this_property": ["Our DFT code, r²SCAN single point with density of states (6 atoms, 864 k-points, 4,851-point k-mesh for the density of states): 38 s on 16 vCPUs (AMD EPYC)."]}}